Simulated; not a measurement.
{"formula": "Ca2InNbO6", "space_group": "P2_1/c", "property": "formation and cohesive energy", "units": {"formation energy": "eV per atom", "cohesive energy": "eV per atom"}, "notes": ["These energies are for 0 K, without zero-point motion, and without spin–orbit coupling unless their method names it.", "The starting structure is a measured one from the Crystallography Open Database, with 20 atoms in the primitive cell.", "A method without structure_from relaxed the crystal itself. Its time sums all of its runs on this crystal, with any search of magnetic orders. A method with structure_from starts from that ground state, whose runs its time leaves out, and so does one with relaxed_again_from, which then relaxes the crystal by its own method. Runs on elements and free atoms, which many crystals share, are mostly left out too. Machines differ, so like runs' times can differ severalfold. K-points are counted before symmetry."], "calculated": {"the local density approximation": [{"method": "LDA", "program": "dft", "notes": ["Its PAW files were made for PBE, and in tests two programs' LDA formation energies typically differed by 0.01 eV per atom, and by 0.02 in oxides."], "values": {"formation energy": -2.982}, "vCPU_hours": 0.3, "longest_run": "LDA relaxation (20 atoms, 24 k-points, 7 steps): 44 s on 4 vCPUs (Intel Xeon)"}], "GGAs": [{"method": "BLYP", "program": "dft", "values": {"formation energy": -2.734}, "vCPU_hours": 0.37, "longest_run": "BLYP relaxation (20 atoms, 36 k-points, 8 steps): 1.8 min on 4 vCPUs (Intel Xeon)"}, {"method": "PBE", "program": "dft", "values": {"formation energy": -2.611}, "vCPU_hours": 0.38, "longest_run": "PBE relaxation (20 atoms, 24 k-points, 7 steps): 82 s on 4 vCPUs (Intel Xeon)"}, {"method": "PBEsol", "program": "dft", "values": {"formation energy": -2.705}, "vCPU_hours": 0.31, "longest_run": "PBEsol relaxation (20 atoms, 24 k-points, 8 steps): 50 s on 4 vCPUs (Intel Xeon)"}, {"method": "revPBE", "program": "dft", "values": {"formation energy": -2.451}, "vCPU_hours": 0.35, "longest_run": "revPBE relaxation (20 atoms, 36 k-points, 6 steps): 75 s on 4 vCPUs (Intel Xeon)"}, {"method": "RPBE", "program": "dft", "values": {"formation energy": -2.436}, "vCPU_hours": 0.41, "longest_run": "RPBE relaxation (20 atoms, 24 k-points, 7 steps): 88 s on 4 vCPUs (Intel Xeon)"}], "GGAs with dispersion forces": [{"method": "PBE+D3", "program": "dft", "values": {"formation energy": -2.698}, "vCPU_hours": 0.36, "longest_run": "PBE+D3 relaxation (20 atoms, 24 k-points, 8 steps): 79 s on 4 vCPUs (Intel Xeon)"}, {"method": "revPBE+D3", "program": "dft", "values": {"formation energy": -2.622}, "vCPU_hours": 0.37, "longest_run": "revPBE+D3 relaxation (20 atoms, 24 k-points, 7 steps): 82 s on 4 vCPUs (Intel Xeon)"}], "meta-GGAs": [{"method": "r²SCAN", "program": "dft", "values": {"formation energy": -2.902, "cohesive energy": 5.91}, "vCPU_hours": 0.54, "longest_run": "r²SCAN relaxation (20 atoms, 24 k-points, 7 steps): 1.7 min on 4 vCPUs (Intel Xeon)"}, {"method": "r²SCAN+D3", "program": "dft", "values": {"formation energy": -2.947}, "vCPU_hours": 0.47, "longest_run": "r²SCAN+D3 single point (20 atoms, 36 k-points, spin-polarised): 66 s on 4 vCPUs (Intel Xeon)"}, {"method": "r²SCAN+D4", "program": "dft", "values": {"formation energy": -2.947}, "vCPU_hours": 0.51, "longest_run": "r²SCAN+D4 single point (20 atoms, 36 k-points, spin-polarised): 71 s on 4 vCPUs (Intel Xeon)"}, {"method": "r²SCAN+rVV10", "program": "dft", "values": {"formation energy": -2.961, "cohesive energy": 6.05}, "vCPU_hours": 0.71, "longest_run": "r²SCAN+rVV10 relaxation (20 atoms, 36 k-points, 5 steps): 30 s on 16 vCPUs (Intel Xeon)"}], "hybrid functionals": [{"method": "B3LYP", "program": "dft", "values": {"formation energy": -2.869}, "vCPU_hours": 2.1, "longest_run": "B3LYP relaxation (20 atoms, 18 k-points, 5 steps): 4.0 min on 16 vCPUs (Intel Xeon)"}, {"method": "HSE06", "program": "dft", "values": {"formation energy": -2.704}, "vCPU_hours": 1.5, "longest_run": "HSE06 relaxation (20 atoms, 18 k-points, 5 steps): 2.0 min on 16 vCPUs (AMD EPYC)"}, {"method": "HSE06+D3", "program": "dft", "values": {"formation energy": -2.794}, "vCPU_hours": 1.4, "longest_run": "HSE06+D3 relaxation (20 atoms, 18 k-points, 4 steps): 1.7 min on 16 vCPUs (AMD EPYC)"}, {"method": "HSEsol", "program": "dft", "values": {"formation energy": -2.797}, "vCPU_hours": 1.7, "longest_run": "HSEsol relaxation (20 atoms, 18 k-points, 6 steps): 2.3 min on 16 vCPUs (AMD EPYC)"}, {"method": "PBE0", "program": "dft", "values": {"formation energy": -2.729}, "vCPU_hours": 1.7, "longest_run": "PBE0 relaxation (20 atoms, 18 k-points, 5 steps): 3.4 min on 16 vCPUs (Intel Xeon)"}, {"method": "r²SCAN0", "program": "dft", "values": {"formation energy": -2.926}, "vCPU_hours": 1.6, "longest_run": "r²SCAN0 relaxation (20 atoms, 18 k-points, 6 steps): 2.1 min on 16 vCPUs (AMD EPYC)"}, {"method": "r²SCANh", "program": "dft", "values": {"formation energy": -2.911}, "vCPU_hours": 1.7, "longest_run": "r²SCANh relaxation (20 atoms, 18 k-points, 4 steps): 3.0 min on 16 vCPUs (Intel Xeon)"}]}, "notes_on_the_results": {"notes_on_several_methods": [{"methods": ["PBE+D3", "revPBE+D3", "r²SCAN+D3", "r²SCAN+D4", "HSE06+D3"], "note": "Its formation energy is from fcc Ca (space group Fm-3m), fcc In (space group Fm-3m, not its usual form), bcc Nb (space group Im-3m) and O₂ molecules."}]}}